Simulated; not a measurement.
{"property": "capture of carriers at a defect's level", "host": "wurtzite GaN", "formula": "GaN", "space_group": "P6_3mc", "defect": "Sc on a site of Ga next to a vacancy of Ga", "symbol": "Sc_Ga–v_Ga", "level": "(-2/-3)", "series": ["Capture at the levels of Sc_Ga–v_Ga in wurtzite GaN", "Capture at the (-2/-3) level of Sc_Ga in wurtzite GaN, alone and with a neighbouring defect", "Capture at the (-2/-3) level of v_Ga in wurtzite GaN, alone and with a neighbouring defect"], "method": "Every value is calculated by DFT, and not measured, in our plane-wave PAW DFT code. Each is under its method's name: the screened hybrid HSE06; DD-r²SCAN, which is r²SCAN with a share of 1/ε∞ = 0.184 of unscreened exact exchange; the middle-range hybrid HISS; or plain r²SCAN, whose gap is too narrow. The cell has 156 sites, on r²SCAN's lattice, with one mean-value k-point and smooth cutoffs centred on 480 eV (HSE06 and HISS) and 510 eV (DD-r²SCAN and r²SCAN). Each charge's start came from a search of many sites, shapes and spins in r²SCAN and HSE06, on an earlier build. HSE06 relaxed those starts. To find two states that a downhill path joins, one charge's structure is then given the other charge and relaxed. Each method relaxed both states at those spins, and followed each along the line through the minima, with closed shells kept unpolarised. Lower electronic states were searched for at both minima's structures, and not at the other points. The points take a looser SCF tolerance than the default, which moved a test's energy by under 0.2 meV. Where the carrier leaves its orbital on the defect, the difference of the two curves is extended as a straight line. Levels have Kumagai and Oba's correction (Phys. Rev. B 89, 195205), and count from that method's own band edges. The ions beyond the cell are added, as a second vibration that a point charge displaces, to the relaxation energies, Huang–Rhys factors, light, barriers and cross-sections. Cross-sections follow Alkauskas, Yan and Van de Walle (Phys. Rev. B 90, 075202), on each method's anharmonic curves. All take HSE06's electron–phonon coupling with the bands within 26 meV of the edge, uncorrected for the cell's charge, and a point charge's Sommerfeld factor at HSE06's harmonic mean mass. That analysis is by our own code. There is no spin–orbit coupling, dispersion term, vibrational entropy or narrowing of the gap by vibrations.", "lab_check": {"result": "This kind missed most of the marks that were set before it was compared with measurements. Only its levels passed. The figures are HSE06's, mostly for Si, Ge and GaN, and no gate oxide or silicon nitride was checked.", "levels": "Passed in HSE06 and DD-r²SCAN, and missed in the other two. 55 of 57 were found, and missed by 0.13 eV on average (10% of the gap), and by up to 0.67. DD-r²SCAN's missed by 0.13, HISS's by 0.18 and r²SCAN's by 0.28. Differences within a host missed by 0.14 eV, which is 90% of their mean size, though those over 0.2 eV had the right sign in 93% of pairs. The only three in oxides (Ga₂O₃ and ZnO) were all about 0.4 eV too shallow (34 to 71% of their depth). HSE06's gaps of GaN and AlN are 8% too narrow, and the other hybrids' 5 to 16% too wide. Oxides' gaps may be further off.", "relaxation_energies": "Missed. 20 were too large by 0.17 eV on average (53% of the measured mean), as an offset and not a factor, and the other hybrids' were larger still. In GaN about 0.07 eV of that comes from how the measured ones are defined. Changes within a host were good to 28%, and those over 0.1 eV had the right sign in 96% of pairs. Ten phonon energies were 37% too low, largely as they leave out the ions beyond the cell.", "light": "Missed. All 16 energies were too low, by 0.45 eV on average (17%; DD-r²SCAN's missed by 12% and HISS's by 11%) and by up to 1.3 in ZnO, though changes over 0.2 eV within a host all had the right sign. Ten widths in GaN were within 11% on average, but their order was unreliable.", "cross_sections": "Missed badly. 30 of 44 got a value. The 16 that release under three times their relaxation energy were off by a median factor of 10, and by up to 10⁵. The other 14 were off by a median factor of about 6,000, and by up to 10¹⁰ or more, nearly all too low, as were all 7 at attractive centres.", "barriers": "Missed. The cross-sections' own had a value for only 11, which missed by 0.02 eV on average, or as much as their size. Of the 16 classical barriers on the curves, 8 were under 0.1 eV, and the rest were 0.12 to 2.3 eV. So a high barrier or a small cross-section here doesn't show that the real capture is slow."}, "known_error": "A random sample, of 69 levels of 25 defects, was repeated in HSE06 in a cell about twice as large, at one k-point. In gaps over 2 eV the levels moved by 0.3% of the gap on average, the relaxation energies by 1.5% of their mean and the barriers by 5% of theirs. In narrower gaps those were 1.3%, 7% and 27%, the last mostly in a few cases. Cross-sections typically moved under twofold, but at worst by over 10⁵ (in Ge). By the later, fuller set of those repeats, about one in nine distances between the minima, and one in seven Huang–Rhys factors, moved by 10% or more. Searching 26 crossings in all coordinates changed their barriers by about 20% of their mean, and lowered 5 by over 0.1 eV. In a small cell, VASP's HSE06 repeated 172 sums of the two relaxation energies to 0.3% of their mean in the wider gaps, and to 0.5% in the narrower. In one more it ended in another electronic state, and was 55% higher. A barrier that rests on an extended curve is rough. Searching 61 defects again, with three times the random moves, found a lower state at 7 of their 183 stable charges (4%).", "definitions": "Q is the mass-weighted distance along the straight line from the higher charge's minimum (x = 0) to the lower's (x = 1). A charge's relaxation energy is its energy at the other's structure above its own minimum. Its phonon energy is from the cell's curvature along Q about that minimum, and its Huang–Rhys factor counts the phonons in its relaxation. A barrier on the curves is the least classical energy at which the two states meet, with the carrier at its band's edge. Tunnelling or a crossing off the line can make a real activation energy far lower, and a repulsive centre's field adds to it. Marcus's is (released − λ)²/4λ, for the mean relaxation energy λ, where the two are within twofold. A capture is inverted if it releases more than the final charge's relaxation energy. Light's energies are vertical ones, between the level and that band's edge. They're given where they lie in the gap and both charges keep the carrier on the defect, and don't show that it glows. A width is at half height, for a Gaussian. It takes one vibration along the line for all those in the cell, and so is narrower than they would give wherever soft and stiff ones both take part. A cross-section is for direct capture by many phonons alone, into one final structure, and is the coefficient over √(3kT/m), with the density-of-states mass. It leaves out capture through excited or hydrogen-like states, other vibrations, Auger capture and light, so a real one can be far larger. The carrier is taken to be in its band, though many oxides trap holes by themselves. A host's atom between the sites, with an empty site beside it, has sometimes just swung aside by about 1 Å, with its bonds whole. A small v is a vacancy.", "notes_with_values_in_HSE06_unless_they_name_another_method": ["Some of these results are doubtful; see the notes after them."], "band_gap_eV": {"HSE06": 3.21, "DD-r²SCAN": 3.69, "HISS": 4.06, "r²SCAN": 2.36}, "level_above_valence_band_eV": {"HSE06": 2.16, "DD-r²SCAN": 2.46, "HISS": 2.6, "r²SCAN": 1.68}, "distance_between_the_minima_u½Å": {"HSE06": 1.67, "DD-r²SCAN": 1.67, "HISS": 1.7, "r²SCAN": 1.45}, "longest_move_of_an_atom_Å": {"HSE06": 0.1, "DD-r²SCAN": 0.1, "HISS": 0.11, "r²SCAN": 0.09}, "part_of_each_relaxation_energy_from_ions_beyond_the_cell_eV": 0.14, "states": [{"charge": -2, "net_spin_μB": 1, "structure_in_HSE06": "One Sc lies on a 4-fold site of Ga, with 4 N at 1.94 to 2.16 Å. A 4-fold site of Ga is empty, 2.99 Å from the Sc.", "relaxation_energy_eV": {"HSE06": 0.56, "DD-r²SCAN": 0.61, "HISS": 0.7, "r²SCAN": 0.35}, "phonon_energy_meV": {"HSE06": 36, "DD-r²SCAN": 38, "HISS": 39, "r²SCAN": 33}, "Huang_Rhys_factor": {"HSE06": 13.0, "DD-r²SCAN": 14.0, "HISS": 16.0, "r²SCAN": 7.9}}, {"charge": -3, "net_spin_μB": 0, "structure_in_HSE06": "One Sc lies on a 4-fold site of Ga, with 4 N at 1.92 to 2.17 Å. A 4-fold site of Ga is empty, 3.00 Å from the Sc.", "relaxation_energy_eV": {"HSE06": 0.65, "DD-r²SCAN": 0.68, "HISS": 0.74, "r²SCAN": 0.52}, "phonon_energy_meV": {"HSE06": 40, "DD-r²SCAN": 41, "HISS": 43, "r²SCAN": 39}, "Huang_Rhys_factor": {"HSE06": 14.0, "DD-r²SCAN": 15.0, "HISS": 16.0, "r²SCAN": 11.0}}], "electron_capture": {"reaction": "Sc_Ga–v_Ga(-2) + e⁻ → Sc_Ga–v_Ga(-3)", "centre": "repulsive", "energy_released_eV": {"HSE06": 1.05, "DD-r²SCAN": 1.23, "HISS": 1.46, "r²SCAN": 0.69}, "barrier_on_the_curves_eV": {"HSE06": 0.06, "r²SCAN": 0.01}, "Marcus's_barrier_eV": {"HSE06": 0.08, "DD-r²SCAN": 0.13, "HISS": 0.19, "r²SCAN": 0.04}, "emitted_light_eV": {"HSE06": 0.4, "DD-r²SCAN": 0.55, "HISS": 0.71, "r²SCAN": 0.17}, "its_width_at_0_K_eV": {"DD-r²SCAN": 0.44, "HISS": 0.46}, "absorbed_light_that_frees_the_carrier_eV": {"HSE06": 1.61, "DD-r²SCAN": 1.84, "HISS": 2.16, "r²SCAN": 1.04}, "direct_multiphonon_cross_section_at_300_K_cm²": {"HSE06": 1.7e-20, "DD-r²SCAN": 7.7e-21, "HISS": 2.5e-21}, "its_range_among_the_hybrids_in_decades": 0.8, "in_HSE06": {"coupling_eV_per_u½Å": 0.014, "coupling_taken_at": "Sc_Ga–v_Ga(-2)", "Sommerfeld_factor_at_300_K": 0.0017, "coefficient_at_300_K_cm³_per_s": 4.4e-13, "cross_section_cm²": {"150 K": 1.5e-21, "450 K": 5.8e-20}, "its_activation_energy_near_300_K_eV": 0.08}}, "hole_capture": {"reaction": "Sc_Ga–v_Ga(-3) + h⁺ → Sc_Ga–v_Ga(-2)", "centre": "attractive", "energy_released_eV": {"HSE06": 2.16, "DD-r²SCAN": 2.46, "HISS": 2.6, "r²SCAN": 1.68}, "barrier_rests_on_an_extended_curve_in": "HSE06, DD-r²SCAN and HISS", "barrier_on_the_curves_eV": {"HSE06": "1.1 to 2.1, by where the extension begins", "r²SCAN": "not found, as the level stops moving"}, "Marcus's_barrier_eV": {"HSE06": 1.0, "DD-r²SCAN": 1.27, "HISS": 1.22, "r²SCAN": 0.88}, "emitted_light_eV": {"HSE06": 1.6, "DD-r²SCAN": 1.85, "HISS": 1.9, "r²SCAN": 1.33}, "its_width_at_0_K_eV": {"DD-r²SCAN": 0.39, "HISS": 0.44, "r²SCAN": 0.3}, "absorbed_light_that_frees_the_carrier_eV": {"HSE06": 2.81, "DD-r²SCAN": 3.14, "HISS": 3.34, "r²SCAN": 2.2}, "doubts_on_the_cross_section": "An attractive centre often captures much faster through its hydrogen-like states.", "direct_multiphonon_cross_section_at_300_K_cm²": {"DD-r²SCAN": 2.9e-24, "HISS": 2e-23}, "its_range_among_the_hybrids_in_decades": 0.8, "in_HSE06": {"coupling_eV_per_u½Å": 0.044, "coupling_taken_at": "Sc_Ga–v_Ga(-2)", "Sommerfeld_factor_at_300_K": 35.0}}, "agreement_between_methods": {"the_level_lies": {"in the gap's upper half": "HSE06, DD-r²SCAN, HISS and r²SCAN"}, "the_lower_barrier_on_the_curves_is": {"the electron's": "DD-r²SCAN and HISS"}, "the_electron's_capture_is": {"inverted": "HSE06, DD-r²SCAN, HISS and r²SCAN"}, "the_hole's_capture_is": {"inverted": "HSE06, DD-r²SCAN, HISS and r²SCAN"}, "range_of_λ_among_the_hybrids_as_percent_of_its_mean": 18}, "atoms_in_HSE06": {"orbital_that_takes_the_carrier": "By Löwdin's projections at x = 0.5 and one k-point, which can make like atoms differ, it has 70% on N7 (mostly p), and 4% on the half of the atoms that is furthest from the defect.", "bonds_and_near_distances_that_change_most_Å_from_-2_to_-3": ["Ga1–N7 1.931 → 1.847", "N7–Ga2 1.921 → 1.841", "Ga3–N7 1.922 → 1.842", "N1–N4 3.425 → 3.500", "N5–N1 3.491 → 3.553", "N5–N4 3.490 → 3.535", "N8–Ga1 1.916 → 1.956", "Ga3–N10 1.962 → 1.997", "Ga2–N9 1.962 → 1.997"], "shortest_distances_between_a_vacancy's_neighbours_Å": ["N–N 3.42 → 3.50 (3.18 in the perfect crystal)", "N–N 3.49 → 3.50 (3.18 in the perfect crystal)", "N–N 3.49 → 3.53 (3.18 in the perfect crystal)", "N–N 3.49 → 3.55 (3.18 in the perfect crystal)", "N–N 3.54 → 3.52 (3.18 in the perfect crystal)", "N–N 3.57 → 3.54 (3.18 in the perfect crystal)"], "columns": "atom | place at x = 0, in Å from the defect's middle | move to x = 1, in Å | moments at x = 0 and 1, in μB | Bader charges likewise", "nearest_atoms": ["Sc1 | -0.77 0.45 1.20 | -0.01 0.00 0.00 | 0.00 0.00 | 1.94 1.93", "N1 | 0.90 -0.50 0.93 | -0.02 -0.01 0.07 | 0.02 0.00 | -1.69 -1.70", "N2 | -2.54 -0.53 0.71 | -0.01 -0.01 0.00 | 0.00 0.00 | -1.75 -1.76", "N3 | -0.81 2.47 0.71 | 0.00 0.00 0.00 | 0.00 0.00 | -1.75 -1.75", "N4 | 0.79 -2.44 -1.89 | -0.01 -0.04 0.00 | 0.02 0.00 | -1.66 -1.67", "N5 | -0.97 0.58 -1.82 | -0.03 0.00 0.00 | 0.01 0.00 | -1.68 -1.68", "N6 | -0.83 0.48 3.36 | -0.01 0.00 0.00 | 0.00 0.00 | -1.74 -1.74", "N7 | 2.60 0.60 -1.92 | -0.06 -0.03 0.03 | 0.75 0.00 | -1.21 -1.67", "Ga1 | 2.34 0.46 -3.83 | 0.02 0.01 0.10 | 0.03 0.00 | 1.69 1.68", "Ga2 | 2.34 2.35 -1.17 | 0.02 -0.08 -0.04 | 0.03 0.00 | 1.69 1.68", "Ga3 | 3.98 -0.49 -1.17 | -0.06 0.06 -0.04 | 0.03 0.00 | 1.70 1.69", "N8 | 0.76 -0.45 -4.42 | 0.01 0.01 0.00 | 0.01 0.00 | -1.68 -1.68", "N9 | 3.96 3.24 -1.83 | 0.02 0.03 0.01 | 0.03 0.00 | -1.69 -1.70", "N10 | 5.56 0.47 -1.84 | 0.04 0.00 0.01 | 0.03 0.00 | -1.69 -1.70"]}, "curves_in_HSE06": {"columns": "x | Q in u½Å | the cell's energy in eV above its own minimum, of Sc_Ga–v_Ga(-2) | of Sc_Ga–v_Ga(-3). Brackets mark a point that the curve leaves out, as one charge's electrons are changing their state there or before it, and a dash one that wasn't obtained.", "points": ["-2.50 | -4.17 | 2.586 | 5.380", "-1.17 | -1.95 | 0.594 | 2.252", "-0.56 | -0.94 | 0.139 | 1.209", "0.00 | 0.00 | 0.000 | 0.510", "0.25 | 0.42 | 0.028 | 0.291", "0.50 | 0.83 | 0.110 | 0.131", "0.75 | 1.25 | 0.243 | 0.033", "1.00 | 1.67 | (0.413) | 0.000", "1.51 | 2.52 | (0.648) | 0.146", "2.04 | 3.39 | – | 0.609", "2.56 | 4.26 | – | 1.410", "3.09 | 5.15 | – | 2.610"]}, "host_crystal": {"primitive_cell_Å": ["3.1839 0.0000 0.0000", "-1.5920 2.7574 0.0000", "0.0000 0.0000 5.1846"], "supercell_matrix": [[3, -1, 1], [-2, -3, 2], [1, -2, -2]], "nearest_image_Å": 12.6, "means_over_directions_in_r²SCAN": {"optical_permittivity": 5.43, "static_permittivity": 9.95, "mean_longitudinal_optical_phonon_meV": 91}, "masses_of_one_band_and_valley_in_HSE06": {"electron": {"density_of_states": 0.2, "harmonic_mean": 0.2}, "hole": {"density_of_states": 1.4, "harmonic_mean": 0.51}}}, "notes_on_the_results": {"notes_with_values_in_HSE06_unless_they_name_another_method": ["In HSE06 the range of the hole's barrier includes an extension from a point at which two orbitals seem to mix, which tends to be too high.", "In HSE06 the carrier changes its orbital on the defect between the minima. The curves keep to one orbital, so barriers beyond that change are less sure.", "In r²SCAN the level stops moving along the line before it reaches the valence band. An excited state, which an extended curve may follow, or other motions could still take it there, so this doesn't show that holes are captured slowly.", "In r²SCAN the carrier moves to other atoms on the way to the valence band, and the curves follow it. Its first orbital might still reach the band."]}, "run_times": ["HSE06 relaxation and search for lower electronic states in our DFT code, 3 runs (155 atoms): 19 to 27 s each on one H200.", "HSE06 in our DFT code: both charges' relaxations, the points of both curves, and the searches for lower electronic states (155 atoms): 172 s on one H200.", "HSE06 relaxation of the perfect supercell, and band edges in the primitive cell, in our DFT code (156 atoms): 19 s on one H200.", "HSE06 electron–phonon couplings with the band edges in our DFT code (155 atoms): 128 s on one H200.", "DD-r²SCAN in our DFT code: both charges' relaxations, the points of both curves, and the searches for lower electronic states (155 atoms): 213 s on one H200.", "DD-r²SCAN relaxation of the perfect supercell, and band edges in the primitive cell, in our DFT code (156 atoms): 17 s on one H200.", "HISS in our DFT code: both charges' relaxations, the points of both curves, and the searches for lower electronic states (155 atoms): 226 s on one H200.", "HISS relaxation of the perfect supercell, and band edges in the primitive cell, in our DFT code (156 atoms): 28 s on one H200.", "r²SCAN in our DFT code: both charges' relaxations, the points of both curves, and the searches for lower electronic states (155 atoms): 683 s on 32 vCPUs (AMD EPYC).", "r²SCAN relaxation of the perfect supercell, and band edges in the primitive cell, in our DFT code (156 atoms): 12 s on one H200."]}